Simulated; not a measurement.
{"formula": "KSe2Br4", "space_group": "P1", "property": "refractive index and optical absorption", "method": {"name": "r²SCAN+rVV10 by independent particles, moved to HSE06's gap, without excitons, local fields, phonons or spin–orbit coupling", "program": "dft", "known_error": "In our tests on 54 crystals with direct gaps over 1.2 eV, it missed the refractive index measured below the gap by 3% on average, while Abbe numbers were about a quarter too high, and absorption near the edge was often only half the measured."}, "notes": ["Local fields, which are strong in a molecule or a molecular ion, would lower the index most along its bonds, and can halve the birefringence.", "The onsets share the error of HSE06's gap. In our tests on 150 semiconductors to which it gave 1 to 4 eV, HSE06 missed the measured gap by 0.3 eV on average, and was up to about 1 eV too narrow in ionic ones.", "Coordinates of k are in the reciprocal axes of the conventional cell.", "The remaining notes are on the crystal's structure and ground state.", "The gap of a halide in r²SCAN+rVV10 is typically 25 to 35% too narrow, by our tests."], "caution": "The crystal's structure or ground state is in some doubt; see the notes after the results.", "structure": {"cell": {"a": 7.321, "b": 7.959, "c": 9.195, "alpha": 79.17, "beta": 91.78, "gamma": 64.48}, "sites": [["K", "1a", 0, 0, 0], ["K", "1a", 0.2171, 0.4348, 0.6618], ["Se", "1a", 0.2305, 0.1799, 0.3911], ["Se", "1a", 0.2695, 0.4154, 0.2395], ["Se", "1a", 0.5671, -0.0498, 0.8613], ["Se", "1a", 0.5726, 0.6474, 0.807], ["Br", "1a", 0.0684, 0.7045, 0.3294], ["Br", "1a", 0.1842, 0.8404, 0.7052], ["Br", "1a", 0.4909, 0.73, 0.0905], ["Br", "1a", 0.516, 0.2449, 0.9957], ["Br", "1a", 0.6479, 0.0846, 0.6206], ["Br", "1a", 0.6569, 0.6213, 0.558], ["Br", "1a", 0.9469, 0.4433, 0.9218], ["Br", "1a", 0.9005, 0.2107, 0.3068]], "relaxed_in": "r²SCAN+rVV10", "starting_structure": "a calculated one from the Alexandria database"}, "values": {"refractive_index_at_long_wavelengths": 2.26, "electronic_permittivity": 5.13, "refractive_index_at_589_nm": 2.51, "refractive_index_at_589_nm_by_polarisation": {"at 46° from a": 2.39, "at 44° from a": 2.48, "at 32° from b": 2.65}, "birefringence_at_long_wavelengths": 0.165, "birefringence_at_589_nm": 0.252, "abbe_number": null, "onset_of_direct_absorption_at_1_per_μm_eV": 2.67, "onset_above_band_gap_eV": 0.08, "onset_of_direct_absorption_at_10_per_μm_eV": 2.9, "direct_absorption_at_589_nm_per_μm": 0, "efficiency_of_an_ideal_solar_cell_0.5_μm_thick_by_direct_absorption_percent": 8.9}, "ground_state": {"method": "r²SCAN+rVV10", "program": "dft", "energy_above_hull_meV_per_atom": 70, "magnetic_order": "none"}, "notes_on_the_results": {"notes": ["Every transition is moved up by 0.74 eV, which makes the least direct gap 2.65 eV, as in HSE06. The band gap in HSE06 is 2.59 eV, and without phonons nothing is absorbed between the two.", "The transition across r²SCAN+rVV10's least direct gap, at a point near k = (0.39, 0.59, 0.46), is weak: its Kane energy 2|p|²/m is 0.06 eV, as a mean over polarisations. The first transition at that point whose mean Kane energy is 1 eV or more lies 1.34 eV higher.", "Some polarisation reaches 1 per μm at 2.66 eV, and at 2.75 eV all of them do, a spread of 0.10 eV. The first polarisation lies at 21° from b and the last at 41° from a, 88° apart.", "Up to 10 eV, the mean ε₂, smoothed by 0.1 eV, has peaks of 10 at 4.3 eV and 4.6 at 9.6 eV.", "The mean index rises by 0.3015 from 656 to 486 nm, for an Abbe number of 5.0, which doesn't count, since the crystal absorbs at or near those wavelengths.", "Sunlight (AM1.5G) offers 5.1 mA/cm² above the band gap of 2.59 eV, of which a film 500 nm thick on a mirror, with no reflection at its front, absorbs 4.2 by direct transitions. With only the radiative loss of a perfect absorber with that gap, a film's efficiency would be 8.9%.", "The remaining notes are on the crystal's structure and ground state.", "The crystal's relaxation moved far from the starting structure."]}, "run_times": {"this_property": ["HSE06 single point with band energies (14 atoms, 24 k-points, bands at 7 k-points): 48 s on 32 vCPUs (Intel Xeon).", "r²SCAN+rVV10 single point with independent-particle optics (14 atoms, 48 k-points, 150 bands, k·p interpolation between the k-points): 77 s on 16 vCPUs (Intel Xeon).", "r²SCAN+rVV10 single point with independent-particle optics (14 atoms, 48 k-points, 1 k-point for the optics, 28 empty bands): 36 s on 16 vCPUs (Intel Xeon).", "Together these used 56 vCPU-minutes."]}}